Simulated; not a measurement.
{"formula": "Fe4Ni4Rh5", "space_group": "I4/m", "property": "orbital make-up of the electronic states", "method": {"name": "r²SCAN, with Löwdin's projections of the states", "program": "our DFT code", "known_error": "In our tests on 61 crystals, our DFT code and VASP agreed within 0.05 eV on a centre and 1 point on a share nine times in ten, but another choice of orbitals often changes a share by 10 to 60% of itself, and typically moves a centre by 0.1 eV, or by 0.3 for an early metal's d and 0.7 for a metal's p."}, "notes": ["Our DFT code projects the states on free atoms' orbitals, made orthogonal by Löwdin's method, and our own script averages over energy, so counts and shares are approximate.", "A shell's centre is the mean energy of the middle 80% of its filled states, over all its element's atoms, and its marks are the means around their 10% and 90% points. Its count includes its share of the bonds, so a formally empty shell has one too.", "Energies are from the Fermi level, and states are counted down to −12 eV. A shell may have gaps between its marks, so its centre is a mean and needn't be a level. Weight in a distant band can pull a mark far out, and the centre too.", "Densities of states are of both spins, and are converged to about 5%, except beside narrow peaks and in dips. Those at the Fermi level are averaged over about 0.1 eV, so beside a steep edge they take in its tail.", "The rest of the states lies in shells that aren't named, such as most elements' outer s, or in no orbital, as between the atoms. Most metals' empty p shells aren't projected on, so their neighbours' counts and shares take in part of that weight.", "The remaining notes are on the crystal's structure and ground state.", "r²SCAN puts the magnetic metals Cr, Fe and Co too low in energy beside many of their compounds, so one that has been made can seem unstable, most of all where that element is among its competing phases.", "r²SCAN can give a metal moments that are too large, or that the real one lacks, and can choose the wrong order."], "caution": "The crystal's structure or ground state is in some doubt; see the notes after the results.", "structure": {"cell": {"a": 9.405, "c": 3.684}, "sites": [["Fe", "8h", 0.146, 0.2334, 0], ["Ni", "8h", 0.075, 0.6067, 0], ["Rh", "2a", 0, 0, 0], ["Rh", "8h", 0.2979, 0.4563, 0]], "relaxed_in": "r²SCAN", "starting_structure": "a calculated one from the Alexandria database"}, "values": {"filled_shells": {"Fe 3d": {"electrons_per_atom": 6.5, "centre_eV": -3.45, "lower_mark_eV": -5.3, "upper_mark_eV": -1.0}, "Ni 3d": {"electrons_per_atom": 8.8, "centre_eV": -2.15, "lower_mark_eV": -4.1, "upper_mark_eV": -0.7}, "Rh 4d": {"electrons_per_atom": 8.4, "centre_eV": -2.85, "lower_mark_eV": -5.2, "upper_mark_eV": -0.7}}, "states_at_the_fermi_level_per_eV_per_atom": 0.63, "mean_states_per_eV_per_atom_in_ranges_from_the_fermi_level": {"−1.5 to 0 eV": 1.51, "−0.3 to 0 eV": 0.77, "0 to 0.3 eV": 0.76, "0 to 1.5 eV": 0.86}, "shares_at_the_fermi_level_percent": {"Rh 4d": 37, "Ni 3d": 32, "Fe 3d": 19, "the rest": 12}, "states_at_the_fermi_level_per_eV_per_atom_of_its_element": {"Fe 3d": 0.39, "Ni 3d": 0.65, "Rh 4d": 0.61}}, "ground_state": {"method": "r²SCAN", "program": "our DFT code", "energy_above_hull_meV_per_atom": 79, "magnetic_order": "ferromagnetic"}, "notes_on_the_results": {"notes": ["Within 1.5 eV of the Fermi level the density of states, per eV and atom and averaged over about 0.1 eV, is highest (2.00) at −1.45 eV. Within 1.5 eV of the Fermi level it is lowest (0.62) at +0.80 eV.", "The remaining notes are on the crystal's structure and ground state.", "The ground state leaves out spin–orbit coupling, which is strong on Rh, and can change or remove the moments, and with them the order and any gap."]}, "run_times": {"this_property": ["Our DFT code, r²SCAN single point with density of states (13 atoms, 10×10×10 k-mesh, 19×19×19 k-mesh for the density of states, spin-polarised): 10 min on 16 vCPUs (Intel Xeon)."]}}